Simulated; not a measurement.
{"formula": "Ti6NbPd5", "space_group": "Immm", "property": "electric field gradients and quadrupole couplings", "method": {"name": "r²SCAN", "program": "our DFT code", "known_error": "In our tests on 74 crystals, none a known magnet or with a U, 83 quadrupole couplings lay typically 10% from the measured ones, but small ones can be far off, and in four salts with nearly degenerate d orbitals Fe's Mössbauer splittings were mostly 1.6 to 3 times too large."}, "notes": ["The gradients are for atoms at rest. Vzz is the tensor's principal value of largest size. A coupling is the size of eQVzz/h, for the isotope's tabulated quadrupole moment Q (Stone, IAEA, INDC(NDS)-0833, 2021). A site's number counts its element's sites in the structure's order.", "The gradients are those of the magnetic state, whose order, uneven filling of the orbitals or slight distortion can give a site a gradient or an asymmetry that the structure's symmetry forbids. Where it makes a site's atoms differ, the largest is given. An NQR line leaves out the hyperfine field of that order, which would split it."], "caution": "Some of these results are doubtful; see the notes after them.", "values": {"sites": {"Ti1": {"Vzz_1e21_V_per_m2": -1.38, "asymmetry": 0.22, "isotope": "49Ti", "quadrupole_coupling_size_MHz": 8.22, "highest_NQR_line_MHz": 1.75}, "Ti2": {"Vzz_1e21_V_per_m2": -0.81, "asymmetry": 0.35, "isotope": "49Ti", "quadrupole_coupling_size_MHz": 4.83, "highest_NQR_line_MHz": 1.02}, "Nb": {"Vzz_1e21_V_per_m2": -1.58, "asymmetry": 0.38, "Vzz_axis": "along b", "isotope": "93Nb", "quadrupole_coupling_size_MHz": 12.2, "highest_NQR_line_MHz": 2.01}, "Pd1": {"Vzz_1e21_V_per_m2": -7.9, "asymmetry": 0.22, "isotope": "105Pd", "quadrupole_coupling_size_MHz": 126, "highest_NQR_line_MHz": 37.5}, "Pd2": {"Vzz_1e21_V_per_m2": 3.57, "asymmetry": 0.14, "isotope": "105Pd", "quadrupole_coupling_size_MHz": 56.9, "highest_NQR_line_MHz": 17.0}, "Pd3": {"Vzz_1e21_V_per_m2": 1.84, "asymmetry": 0.27, "isotope": "105Pd", "quadrupole_coupling_size_MHz": 29.4, "highest_NQR_line_MHz": 8.7}}}, "structure": {"cell": {"a": 4.476, "b": 6.291, "c": 13.488}, "sites": [["Ti", "4g", 0, 0.2521, 0], ["Ti", "8l", 0, 0.248, 0.3372], ["Nb", "2b", 0, 0.5, 0.5], ["Pd", "2c", 0.5, 0.5, 0], ["Pd", "4i", 0, 0, 0.1665], ["Pd", "4j", 0.5, 0, 0.3207]], "relaxed_in": "r²SCAN", "starting_structure": "a calculated one from the Alexandria database"}, "ground_state": {"method": "r²SCAN", "program": "our DFT code", "energy_above_hull_meV_per_atom": 48, "magnetic_order": "antiferromagnetic", "kind_of_order_is_decided_in_this_method": false}, "notes_on_the_results": {"notes": ["By Löwdin's projections, Nb's d orbitals hold 4.83 electrons, and dxy + dx²−y² − (dxz + dyz)/2 − dz² is −0.03, with z along the axis of Vzz. These counts move charge from anions to cations, so they compare only between sites with like neighbours, and to about 0.03 electron. A positive imbalance makes Vzz more positive, but uneven p orbitals, which aren't counted, often outweigh it.", "The gradient at Pd1, Pd2 and Pd3 is what is left of large parts that cancel. In our repeats of gradients over 0.3 × 10²¹ V/m² that passed our other checks, our DFT code's and VASP's sizes differed by over a quarter at 3 of 36 sites of Pd and 12 of 55 of Pt.", "At Ti1, Ti2, Pd1, Pd2 and Pd3, a coarser mesh of k-points may change the gradient by up to a quarter, or by 0.04 × 10²¹ V/m² where it is small.", "The remaining notes are on the crystal's structure and ground state.", "The magnetic order is undecided, since the lowest states are too close to rank with confidence. DFT often gives a metal weak moments that the real one lacks, so this one's may not be real."]}, "run_times": {"this_property": ["Our DFT code, r²SCAN single point with electric field gradients, 2 runs (24 atoms, spin-polarised): 84 s (288 k-points) and 2.6 min (576 k-points) on 16 vCPUs (AMD EPYC).", "Our DFT code, r²SCAN single point (24 atoms, 288 k-points, spin-polarised): 4.6 min on 16 vCPUs (Intel Xeon).", "Together these used 2.3 vCPU-hours."]}}